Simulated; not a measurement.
{"formula": "Rb2(AsF6)Br", "space_group": "C2/m", "property": "electric field gradients and quadrupole couplings", "method": {"name": "r²SCAN", "program": "dft", "known_error": "In our tests on 74 crystals, 83 quadrupole couplings of various elements lay typically 10% from the measured ones, and within 25% four times in five, though small ones can be far off."}, "notes": ["The gradients are for atoms at rest. Vzz is the tensor's principal value of largest size. A coupling is the size of eQVzz/h, for the isotope's tabulated quadrupole moment Q (Stone, IAEA, INDC(NDS)-0833, 2021). A site's number counts its element's sites in the structure's order.", "The remaining notes are on the crystal's structure and ground state.", "The gap of a halide in r²SCAN is typically 25 to 35% too narrow, by our tests."], "caution": "Some of these results are doubtful; see the notes after them.", "structure": {"cell": {"a": 9.827, "b": 5.293, "c": 8.491, "beta": 109.56}, "sites": [["Rb", "4i", 0.2359, 0, 0.7134], ["As", "2a", 0, 0, 0], ["Br", "2d", 0, 0.5, 0.5], ["F", "4i", 0.1221, 0, 0.2046], ["F", "8j", 0.1005, 0.2321, 0.9454]], "relaxed_in": "r²SCAN", "starting_structure": "a calculated one from the Alexandria database"}, "values": {"sites": {"Rb": {"Vzz_1e21_V_per_m2": -1.92, "asymmetry": 0.92, "isotope": "87Rb", "quadrupole_coupling_size_MHz": 6.21, "highest_NQR_line_MHz": 3.51}, "As": {"Vzz_1e21_V_per_m2": 1.86, "asymmetry": 0.06, "isotope": "75As", "quadrupole_coupling_size_MHz": 14.0, "highest_NQR_line_MHz": 7.0}, "Br": {"Vzz_1e21_V_per_m2": -5.04, "asymmetry": 0.12, "Vzz_axis": "at 60° to its shortest bond (to Rb)", "isotope": "79Br", "quadrupole_coupling_size_MHz": 37.6, "highest_NQR_line_MHz": 18.9}, "F1": {"Vzz_1e21_V_per_m2": 18.8, "asymmetry": 0.05}, "F2": {"Vzz_1e21_V_per_m2": 19.2, "asymmetry": 0.06}}}, "ground_state": {"method": "r²SCAN", "program": "dft", "energy_above_hull_meV_per_atom": 24, "magnetic_order": "none"}, "notes_on_the_results": {"notes": ["By Löwdin's projections, Br's p orbital along the axis of Vzz holds 1.95 electrons, and the two across it 1.93 each on average. These counts move charge from anions to cations, so they compare only between sites with like neighbours, and to about 0.03 electron. In our tests an imbalance of under 0.2 electron followed the gradient poorly.", "Where the asymmetry is near 1, Vzz's sign and axis say little."]}, "run_times": {"this_property": ["r²SCAN single point with electric field gradients (10 atoms, 192 k-points): 23 s on 4 vCPUs (Intel Xeon).", "r²SCAN single point (10 atoms, 192 k-points): 29 s on 4 vCPUs (Intel Xeon).", "Together these used 3.5 vCPU-minutes."]}}